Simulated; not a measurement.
{"formula": "TiAuZn4", "space_group": "P6/mmm", "property": "magnetic ground state among collinear orders", "method": {"name": "r²SCAN", "program": "dft", "known_error": "On metals with no moment on V to Ni or in an f shell in our tests, it told rightly whether a magnet has a net moment or is an antiferromagnet in 4 of 7, gave moments to 7 of 18 that have no magnetic order, and made weak magnets' moments several times too large. Its competing phases and elements may have used any of our builds. Put on one zero, their energies agreed within 0.13 meV per atom in nine of ten, but about one magnetic run in fifty ended in another state."}, "notes": ["The moments are spins alone, and a site's is that within a sphere whose radius is about 0.4 of its atom's shortest bond.", "The values with spin–orbit coupling rest on a further run, with no atom moved and the spins started along c. All the others leave it out."], "caution": "Some of these results are doubtful; see the notes after them.", "structure": {"cell": {"a": 4.263, "c": 5.708}, "sites": [["Ti", "1a", 0, 0, 0], ["Au", "1b", 0, 0, 0.5], ["Zn", "4h", "1/3", "2/3", 0.2425]], "relaxed_in": "r²SCAN", "starting_structure": "a calculated one from the Alexandria database"}, "values": {"magnetic_order": "antiferromagnetic", "kind_of_order_is_decided_in_this_method": true, "net_moment_μB_per_formula_unit": 0.0, "site_moments_μB": {"Ti": [0.51, -0.51], "Au": [0.04, -0.04]}, "with_spin_orbit": {"sizes_of_spin_moments_μB": {"Ti": 0.4}}, "without_it_on_the_same_k_points": {"sizes_of_spin_moments_μB": {"Ti": 0.41}}, "list_of_orders": [{"order": "the ground state's order (spins opposed in 2/3 of the Ti–Ti pairs at 4.26 Å)", "energy_meV_per_magnetic_atom": -4.9}, {"order": "no moments", "energy_meV_per_magnetic_atom": -0.9}, {"order": "parallel spins (0.1 μB on Ti)", "energy_meV_per_magnetic_atom": 0}]}, "ground_state": {"method": "r²SCAN", "program": "dft", "energy_above_hull_meV_per_atom": 30}, "notes_on_the_results": {"notes": ["By their coarse meshes of k-points, the list's energies can be several meV off.", "Spins are opposed in 2/3 of the Ti–Ti pairs at 4.26 Å and in none at 5.71 Å. The spins form alternating (100) layers, 3.7 Å apart. Only some starts reach its moments, and DFT often gives such a metal moments that the real one lacks, so this one's may not be real.", "This is the lowest state found from six collinear starts. The list's distances and energies, per Ti, are from rougher runs with fewer k-points, on the structure relaxed from parallel spins. With the two compared states relaxed and with the full k-points, this state lies 5.9 meV per Ti below the state without moments."]}}